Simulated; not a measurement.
{"material": "Zr(0001) on B-ended TiB₂(0001) (aluminium diboride structure)", "family": "metal films on borides", "design": {"metal": "Zr(0001)", "substrate": "TiB2(0001):B"}, "interface": "Zr(0001) on B-ended TiB₂(0001) (aluminium diboride structure)", "metal_structure": "hcp", "model": "A clean film on a clean face, at 0 K. It is strained to a common cell with at least six of its atoms to a layer, and never to a smaller one or a multiple of that, even where the two lattices match, so it usually meets the face at many different sites. The work of adhesion is the work to part them, or twice the metal's surface energy if that is less. The contact angle follows from it by the Young–Dupré equation.", "method": "r²SCAN+rVV10 with PAW at 450 eV, in the DFT code. The learned potential PET-MAD searched for the face's reconstruction and the film's placing, and DFT relaxed the lowest that it found, with the ceramic's lower half held and the film's outer layers rigid. There is no dipole correction. Each material's crystal and surface energy, and an insulator's band edges, were calculated once beforehand, and aren't among this design's timed runs.", "check_against_measurements": {"summary": "The work of adhesion was compared with published wetting, mostly read at second hand (Samsonov 1973, Passerone 2006 and 2007, and others). Nearly all is of liquid drops, whose works were divided by 0.78, the median ratio of the liquids' measured tensions to the calculated surface energies. On 18 pairs, changes were 1.21 J/m² off, against 1.36 for predicting none. All 18 were calculated to wet fully, though 13 were measured at over 90°, perhaps on oxidised faces. Each value is then twice the metal's surface energy, whatever the substrate. With one disputed pair, Cu on TiB₂, the method is no better than predicting no change. The height is unchecked. Those pairs are all on TiB₂, ZrB₂ and HfB₂, so the other borides are unchecked, as are films of Sb, Bi and compounds.", "properties": {"work of adhesion": {"bar": "missed, with an error in a change of 1.21 J/m² where at most 0.45 was allowed, and 55% of signs right where 80% were needed", "least_change_taken_as_resolved": "1.3 J/m²"}}}, "known_limit": "The work to part is the strained film's, while the metal's surface energy is the unstrained one. The contact angle, the cap on the work of adhesion and any interface energy therefore mix the two, and may be biased where the strain changes the film's area by over 5%, as it does in this cell. The size of that bias wasn't calculated.", "caution": "Some of these results are doubtful; see the notes after them.", "work_of_adhesion_J_per_m2": 3.9, "work_to_part_J_per_m2": 7.61, "work_to_part_before_sides_relax_J_per_m2": 8.29, "work_to_part_by_PET_MAD_J_per_m2": 6.66, "given_back_as_sides_relax_J_per_m2": {"film": 0.56, "ceramic": 0.12}, "contact_angle_degrees": 0, "metal_surface_energy_J_per_m2": 1.95, "ceramic_surface_energy_mean_of_both_faces_J_per_m2": 4.68, "first_layer_above_highest_ceramic_atom_angstrom": 1.77, "first_layer_to_nearest_ceramic_atom": {"Zr–Ti": {"least_angstrom": 3.36, "mean_angstrom": 3.38, "film_atoms": 12, "film_atoms_near_the_least": 12, "near_means_within_angstrom": 0.35}, "Zr–B": {"least_angstrom": 2.46, "mean_angstrom": 2.47, "film_atoms": 12, "film_atoms_near_the_least": 12, "near_means_within_angstrom": 0.35}}, "in_the_top_angstrom_of_a_cell_of_the_bare_face": "2 B", "area_angstrom2": 102.9, "film_principal_strains": [-0.0271, -0.0271], "angle_as_laid_between_film_shortest_in_plane_bond_and_face_shortest_repeat_degrees": 16.1, "k_mesh": [3, 3, 1], "structure_relaxed_by_PET_MAD": {"cell_angstrom": [[-10.579, 2.618, 0.0], [3.023, -10.47, 0.0], [0.0, 0.0, 28.826]], "elements": ["Ti", "Ti", "Ti", "Ti", "Ti", "Ti", "Ti", "Ti", "Ti", "Ti", "Ti", "Ti", "Ti", "B", "B", "B", "B", "B", "B", "B", "B", "B", "B", "B", "B", "B", "B", "B", "B", "B", "B", "B", "B", "B", "B", "B", "B", "B", "B", "Ti", "Ti", "Ti", "Ti", "Ti", "Ti", "Ti", "Ti", "Ti", "Ti", "Ti", "Ti", "Ti", "B", "B", "B", "B", "B", "B", "B", "B", "B", "B", "B", "B", "B", "B", "B", "B", "B", "B", "B", "B", "B", "B", "B", "B", "B", "B", "Ti", "Ti", "Ti", "Ti", "Ti", "Ti", "Ti", "Ti", "Ti", "Ti", "Ti", "Ti", "Ti", "B", "B", "B", "B", "B", "B", "B", "B", "B", "B", "B", "B", "B", "B", "B", "B", "B", "B", "B", "B", "B", "B", "B", "B", "B", "B", "Zr", "Zr", "Zr", "Zr", "Zr", "Zr", "Zr", "Zr", "Zr", "Zr", "Zr", "Zr", "Zr", "Zr", "Zr", "Zr", "Zr", "Zr", "Zr", "Zr", "Zr", "Zr", "Zr", "Zr", "Zr", "Zr", "Zr", "Zr", "Zr", "Zr", "Zr", "Zr", "Zr", "Zr", "Zr", "Zr", "Zr", "Zr", "Zr", "Zr", "Zr", "Zr", "Zr", "Zr", "Zr", "Zr", "Zr", "Zr"], "positions_angstrom": [[-4.534, -7.853, 5.5], [-6.045, -5.235, 5.5], [-7.556, -2.617, 5.5], [-9.067, 0.0, 5.5], [-1.511, -7.853, 5.5], [-3.022, -5.235, 5.5], [-4.534, -2.617, 5.5], [-6.045, 0.0, 5.5], [1.512, -7.853, 5.5], [0.0, -5.235, 5.5], [-1.511, -2.617, 5.5], [-3.022, 0.0, 5.5], [-7.556, -7.853, 5.5], [-4.534, -6.108, 7.03], [-6.045, -3.49, 7.03], [-7.556, -0.872, 7.03], [-9.068, 1.745, 7.03], [-1.511, -6.108, 7.03], [-3.022, -3.49, 7.03], [-4.534, -0.872, 7.03], [-3.022, -8.725, 7.03], [1.511, -6.108, 7.03], [0.0, -3.49, 7.03], [-1.511, -0.872, 7.03], [0.0, -8.725, 7.03], [-7.556, -6.108, 7.03], [-3.022, -6.98, 7.03], [-4.534, -4.363, 7.03], [-6.045, -1.745, 7.03], [-7.556, 0.873, 7.03], [0.0, -6.98, 7.03], [-1.511, -4.363, 7.03], [-3.022, -1.745, 7.03], [-4.534, 0.873, 7.03], [-7.556, -4.363, 7.03], [-9.068, -1.745, 7.03], [0.0, -1.745, 7.03], [1.511, -9.598, 7.03], [-6.045, -6.98, 7.03], [-4.534, -7.853, 8.648], [-6.045, -5.235, 8.648], [-7.556, -2.618, 8.648], [-9.068, 0.0, 8.648], [-1.511, -7.853, 8.648], [-3.022, -5.235, 8.648], [-4.534, -2.618, 8.648], [-6.045, 0.0, 8.648], [1.511, -7.853, 8.648], [0.0, -5.235, 8.648], [-1.511, -2.618, 8.648], [-3.022, 0.0, 8.648], [0.0, 0.0, 8.648], [-4.532, -6.105, 10.257], [-6.044, -3.489, 10.262], [-7.556, -0.875, 10.258], [-9.069, 1.744, 10.257], [-1.508, -6.108, 10.258], [-3.021, -3.489, 10.262], [-4.532, -0.874, 10.262], [-3.019, -8.728, 10.257], [1.512, -6.108, 10.265], [0.0, -3.491, 10.262], [-1.512, -0.873, 10.262], [0.002, -8.726, 10.262], [-7.557, -6.106, 10.259], [-3.019, -6.979, 10.256], [-4.532, -4.36, 10.258], [-6.044, -1.746, 10.261], [-7.556, 0.87, 10.257], [0.002, -6.98, 10.261], [-1.509, -4.362, 10.261], [-3.022, -1.745, 10.264], [-4.532, 0.871, 10.258], [-7.556, -4.361, 10.261], [-9.067, -1.746, 10.261], [-0.002, -1.745, 10.258], [1.511, -9.597, 10.261], [-6.046, -6.978, 10.256], [-4.532, -7.852, 11.847], [-6.042, -5.231, 11.882], [-7.556, -2.619, 11.896], [-9.071, -0.0, 11.881], [-1.507, -7.856, 11.881], [-3.016, -5.235, 11.882], [-4.531, -2.616, 11.896], [-6.045, -0.005, 11.881], [1.512, -7.851, 11.896], [0.003, -5.235, 11.896], [-1.511, -2.617, 11.896], [-3.021, -0.001, 11.896], [-0.002, 0.004, 11.882], [-4.524, -6.132, 13.448], [-6.036, -3.493, 13.487], [-7.564, -0.854, 13.468], [-9.048, 1.766, 13.447], [-1.521, -6.125, 13.468], [-3.018, -3.499, 13.487], [-4.541, -0.87, 13.487], [-3.045, -8.719, 13.446], [1.514, -6.108, 13.488], [0.002, -3.483, 13.488], [-1.503, -0.866, 13.487], [-0.004, -8.729, 13.488], [-7.533, -6.109, 13.468], [-3.038, -6.998, 13.447], [-4.522, -4.382, 13.468], [-6.049, -1.744, 13.487], [-7.562, 0.898, 13.446], [-0.005, -6.986, 13.487], [-1.506, -4.368, 13.487], [-3.021, -1.745, 13.488], [-4.554, 0.874, 13.468], [-7.545, -4.365, 13.486], [-9.067, -1.735, 13.487], [0.014, -1.726, 13.468], [1.517, -9.593, 13.487], [-6.018, -6.985, 13.446], [-6.03, -15.701, 15.309], [-10.588, -7.855, 15.31], [-9.059, -10.458, 15.311], [-10.564, -13.158, 15.269], [-12.15, -5.278, 15.268], [-12.078, -10.48, 15.31], [-13.527, -13.12, 15.269], [-6.048, -10.391, 15.268], [-13.666, -7.825, 15.268], [-4.537, -13.08, 15.309], [-7.497, -7.805, 15.27], [-7.553, -13.098, 15.31], [-6.041, -13.97, 18.08], [-9.806, -6.551, 18.131], [-7.535, -8.824, 18.157], [-8.32, -11.801, 18.13], [-9.071, -14.749, 18.167], [-10.58, -9.605, 18.059], [-11.422, -12.633, 18.157], [-15.112, -5.246, 17.43], [-12.779, -7.36, 18.159], [-13.606, -10.462, 18.132], [-3.852, -16.203, 18.165], [-5.206, -10.954, 18.167], [-7.305, -15.273, 20.757], [-11.083, -7.857, 20.757], [-8.816, -10.038, 20.757], [-9.572, -13.092, 20.757], [-13.35, -5.676, 20.757], [-11.839, -10.911, 20.757], [-12.594, -13.965, 20.757], [-5.794, -9.166, 20.757], [-14.106, -8.729, 20.757], [-4.283, -14.401, 20.757], [-8.061, -6.984, 20.757], [-6.55, -12.22, 20.757], [-6.046, -13.964, 23.326], [-9.824, -6.548, 23.326], [-7.557, -8.729, 23.326], [-8.313, -11.783, 23.326], [-9.068, -14.837, 23.326], [-10.58, -9.602, 23.326], [-11.335, -12.656, 23.326], [-15.113, -5.239, 23.326], [-12.846, -7.42, 23.326], [-13.602, -10.474, 23.326], [-3.779, -16.146, 23.326], [-5.29, -10.911, 23.326]]}, "structure_relaxed_by_DFT": {"cell_angstrom": [[-10.579, 2.618, 0.0], [3.023, -10.47, 0.0], [0.0, 0.0, 28.826]], "elements": ["Ti", "Ti", "Ti", "Ti", "Ti", "Ti", "Ti", "Ti", "Ti", "Ti", "Ti", "Ti", "Ti", "B", "B", "B", "B", "B", "B", "B", "B", "B", "B", "B", "B", "B", "B", "B", "B", "B", "B", "B", "B", "B", "B", "B", "B", "B", "B", "Ti", "Ti", "Ti", "Ti", "Ti", "Ti", "Ti", "Ti", "Ti", "Ti", "Ti", "Ti", "Ti", "B", "B", "B", "B", "B", "B", "B", "B", "B", "B", "B", "B", "B", "B", "B", "B", "B", "B", "B", "B", "B", "B", "B", "B", "B", "B", "Ti", "Ti", "Ti", "Ti", "Ti", "Ti", "Ti", "Ti", "Ti", "Ti", "Ti", "Ti", "Ti", "B", "B", "B", "B", "B", "B", "B", "B", "B", "B", "B", "B", "B", "B", "B", "B", "B", "B", "B", "B", "B", "B", "B", "B", "B", "B", "Zr", "Zr", "Zr", "Zr", "Zr", "Zr", "Zr", "Zr", "Zr", "Zr", "Zr", "Zr", "Zr", "Zr", "Zr", "Zr", "Zr", "Zr", "Zr", "Zr", "Zr", "Zr", "Zr", "Zr", "Zr", "Zr", "Zr", "Zr", "Zr", "Zr", "Zr", "Zr", "Zr", "Zr", "Zr", "Zr", "Zr", "Zr", "Zr", "Zr", "Zr", "Zr", "Zr", "Zr", "Zr", "Zr", "Zr", "Zr"], "positions_angstrom": [[-4.534, -7.853, 5.5], [-6.045, -5.235, 5.5], [-7.556, -2.617, 5.5], [-9.067, 0.0, 5.5], [-1.511, -7.853, 5.5], [-3.022, -5.235, 5.5], [-4.534, -2.617, 5.5], [-6.045, 0.0, 5.5], [1.512, -7.853, 5.5], [0.0, -5.235, 5.5], [-1.511, -2.617, 5.5], [-3.022, 0.0, 5.5], [-7.556, -7.853, 5.5], [-4.534, -6.108, 7.03], [-6.045, -3.49, 7.03], [-7.556, -0.872, 7.03], [-9.068, 1.745, 7.03], [-1.511, -6.108, 7.03], [-3.022, -3.49, 7.03], [-4.534, -0.872, 7.03], [-3.022, -8.725, 7.03], [1.511, -6.108, 7.03], [0.0, -3.49, 7.03], [-1.511, -0.872, 7.03], [0.0, -8.725, 7.03], [-7.556, -6.108, 7.03], [-3.022, -6.98, 7.03], [-4.534, -4.363, 7.03], [-6.045, -1.745, 7.03], [-7.556, 0.873, 7.03], [0.0, -6.98, 7.03], [-1.511, -4.363, 7.03], [-3.022, -1.745, 7.03], [-4.534, 0.873, 7.03], [-7.556, -4.363, 7.03], [-9.068, -1.745, 7.03], [0.0, -1.745, 7.03], [1.511, -9.598, 7.03], [-6.045, -6.98, 7.03], [-4.534, -7.853, 8.648], [-6.045, -5.235, 8.648], [-7.556, -2.618, 8.648], [-9.068, 0.0, 8.648], [-1.511, -7.853, 8.648], [-3.022, -5.235, 8.648], [-4.534, -2.618, 8.648], [-6.045, 0.0, 8.648], [1.511, -7.853, 8.648], [0.0, -5.235, 8.648], [-1.511, -2.618, 8.648], [-3.022, 0.0, 8.648], [0.0, 0.0, 8.648], [-4.534, -6.106, 10.259], [-6.044, -3.49, 10.264], [-7.557, -0.874, 10.26], [-9.07, 1.744, 10.259], [-1.51, -6.107, 10.26], [-3.021, -3.489, 10.266], [-4.534, -0.874, 10.266], [-3.021, -8.727, 10.259], [1.511, -6.108, 10.264], [-0.001, -3.49, 10.264], [-1.513, -0.872, 10.266], [0.0, -8.726, 10.264], [-7.558, -6.107, 10.26], [-3.021, -6.98, 10.259], [-4.534, -4.361, 10.26], [-6.046, -1.746, 10.264], [-7.557, 0.87, 10.259], [0.001, -6.981, 10.266], [-1.51, -4.363, 10.264], [-3.022, -1.745, 10.264], [-4.533, 0.872, 10.26], [-7.557, -4.361, 10.266], [-9.069, -1.746, 10.266], [-0.001, -1.746, 10.26], [1.511, -9.597, 10.264], [-6.047, -6.979, 10.259], [-4.534, -7.853, 11.846], [-6.042, -5.238, 11.878], [-7.555, -2.625, 11.882], [-9.067, 0.004, 11.878], [-1.515, -7.855, 11.878], [-3.022, -5.24, 11.878], [-4.536, -2.611, 11.881], [-6.049, 0.002, 11.878], [1.504, -7.85, 11.882], [0.006, -5.23, 11.882], [-1.516, -2.623, 11.881], [-3.016, -0.002, 11.881], [0.004, 0.002, 11.878], [-4.53, -6.135, 13.46], [-6.039, -3.498, 13.487], [-7.562, -0.861, 13.463], [-9.046, 1.763, 13.462], [-1.519, -6.119, 13.463], [-3.022, -3.5, 13.487], [-4.542, -0.869, 13.487], [-3.049, -8.715, 13.46], [1.511, -6.108, 13.485], [0.003, -3.481, 13.487], [-1.504, -0.868, 13.487], [-0.01, -8.727, 13.487], [-7.544, -6.109, 13.463], [-3.045, -6.998, 13.46], [-4.528, -4.376, 13.462], [-6.05, -1.741, 13.486], [-7.561, 0.9, 13.461], [-0.01, -6.984, 13.49], [-1.512, -4.369, 13.486], [-3.023, -1.745, 13.482], [-4.548, 0.874, 13.462], [-7.549, -4.369, 13.49], [-9.066, -1.735, 13.49], [0.008, -1.734, 13.462], [1.517, -9.596, 13.486], [-6.019, -6.991, 13.461], [-6.034, -15.704, 15.274], [-10.599, -7.851, 15.274], [-9.056, -10.454, 15.274], [-10.576, -13.15, 15.233], [-12.15, -5.266, 15.241], [-12.082, -10.489, 15.274], [-13.546, -13.125, 15.24], [-6.042, -10.404, 15.241], [-13.656, -7.826, 15.233], [-4.541, -13.079, 15.274], [-7.506, -7.819, 15.233], [-7.561, -13.099, 15.274], [-6.047, -13.965, 18.1], [-9.804, -6.562, 18.091], [-7.558, -8.786, 18.096], [-8.332, -11.794, 18.091], [-9.06, -14.802, 18.118], [-10.58, -9.603, 18.058], [-11.383, -12.626, 18.095], [-15.116, -5.24, 17.58], [-12.797, -7.394, 18.096], [-13.601, -10.454, 18.091], [-3.816, -16.155, 18.118], [-5.264, -10.939, 18.118], [-7.304, -15.274, 20.69], [-11.083, -7.858, 20.69], [-8.816, -10.039, 20.69], [-9.571, -13.093, 20.69], [-13.35, -5.677, 20.69], [-11.838, -10.912, 20.69], [-12.594, -13.966, 20.69], [-5.793, -9.167, 20.69], [-14.105, -8.73, 20.69], [-4.282, -14.402, 20.69], [-8.06, -6.985, 20.69], [-6.549, -12.221, 20.69], [-6.045, -13.966, 23.26], [-9.823, -6.549, 23.26], [-7.556, -8.73, 23.26], [-8.312, -11.784, 23.26], [-9.068, -14.838, 23.26], [-10.579, -9.603, 23.26], [-11.335, -12.657, 23.26], [-15.113, -5.24, 23.26], [-12.846, -7.422, 23.26], [-13.602, -10.476, 23.26], [-3.778, -16.147, 23.26], [-5.29, -10.912, 23.26]]}, "work_of_adhesion_is_capped": "The calculated work to part is larger than the metal's own work of cohesion, so the work of adhesion is the latter. The work to part is the interface's, and a margin of under about 0.1 J/m² doesn't settle which would break first.", "notes_on_the_results": {"warnings": ["The first layer's atoms have moved sideways against one another by 1.1 Å in rms, so that layer has turned or rearranged under the rest of the film, and the results are for that structure. In PET-MAD this placing takes 6.66 J/m² to part, against a median of 6.66 for all 16.", "Relaxed from where they part, the two sides would give 7.95 J/m². The work to part is less, since a side lies lower when it's relaxed as it was first made."]}, "run_times": ["search of a film's placings with PET-MAD (165 atoms): 153 s on 16 vCPUs (AMD EPYC).", "r²SCAN+rVV10 relaxation of a slab, 5 runs (48 to 165 atoms): 99 to 1,557 s each on 16 vCPUs (Intel Xeon)."]}